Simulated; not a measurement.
{"formula": "Cu4TiS4", "space_group": "I-42m", "property": "surface energy and band edges", "of": {"face": "(0 0 1)", "termination": "Cu, with 2 S at 1.23 Å beneath it as cut"}, "method": {"name": "r²SCAN on a slab, with HSE06 for the band edges that are marked so", "program": "dft", "known_error": "In our tests on ten faces, ionisation energies were on average 0.4 eV off in HSE06 and 0.8 in r²SCAN, and up to 1.1 and 1.7 too low (MgO), and seven faces' affinities 0.3 and 0.4 eV off on average, and up to 0.9 and 1.2; the surface energy is untested."}, "notes": ["The band edges are the crystal's own, and leave out the face's states in the gap.", "The cut parts a slightly buckled plane of atoms, and a face that ends in the whole plane can have very different values.", "The cut breaks 13.6 Cu–S (2.34 Å) bonds per nm², besides 6.8 Cu–Ti (2.73 Å) contacts, for the two new faces together.", "The slab is bare and stoichiometric. A learned potential (PET-OMat) chose its cut and starting positions, from which r²SCAN relaxed it, with its middle held. A reconstruction may have been missed.", "The remaining notes are on the crystal's structure and ground state.", "r²SCAN puts Cu's and Ag's filled d levels too high, so such a compound's gap is typically 0.6 to 1.1 eV too narrow, and can close."], "caution": "Some of these results are doubtful; see the notes after them.", "structure": {"cell": {"a": 5.414, "c": 10.552}, "sites": [["Cu", "4c", 0, 0.5, 0], ["Cu", "4e", 0, 0, 0.2585], ["Ti", "2a", 0, 0, 0], ["S", "8i", 0.2442, 0.2442, 0.1253]], "relaxed_in": "r²SCAN", "starting_structure": "a calculated one from the Materials Project", "slab": {"atoms": 36, "thickness_A": 21.1, "surface_cell": {"a": 5.41, "b": 5.41, "gamma": 90.0}}}, "values": {"surface_energy_J_per_m2": 0.35, "ionisation_energy_eV": 6.18, "electron_affinity_eV": 4.58, "ionisation_energy_hse06_eV": 6.82, "electron_affinity_hse06_eV": 4.42, "gap_at_face_eV": 1.22, "filled_surface_states_above_valence_top_eV": 0.38, "tensile_surface_stress_averaged_over_directions_N_per_m": -0.9, "outer_atoms_move_out_from_slab_middle_A": {"Cu": -2.26}}, "ground_state": {"method": "r²SCAN", "program": "dft", "energy_above_hull_meV_per_atom": 0, "magnetic_order": "none"}, "notes_on_the_results": {"notes": ["Relaxing forms new Cu–S bonds of 2.56 Å in place of severed ones.", "It moves Cu atoms by up to 2.3 Å, so the values are of a face that has rearranged, and may no longer end as it was cut."]}, "run_times": {"this_property": ["The learned potential PET-OMat, first guess at the structure, which DFT may not use (9 atoms): 11 s on 4 vCPUs (AMD EPYC).", "The learned potential PET-OMat, screening and relaxations of candidate slabs, 2 runs (at most 128 atoms): 40 s (1 face) and 5.2 min (13 faces) on 16 vCPUs.", "r²SCAN relaxation in a fixed cell (27 atoms, 9 k-points, cell with vacuum, 5 steps): 20 s on 4 vCPUs (AMD EPYC 9R45).", "r²SCAN single point, 2 runs: 6 s (9 atoms, 80 k-points) and 25 s (27 atoms, 16 k-points, cell with vacuum) on 4 vCPUs.", "r²SCAN relaxation in a fixed cell, 3 runs (cell with vacuum): from 12 s (36 atoms, 9 k-points, 2 steps) to 1.8 min (81 atoms, 10 k-points, 5 steps) on 16 vCPUs (AMD EPYC), summing to 2.6 min.", "r²SCAN single point, 3 runs: from 16 s (27 atoms, 9 k-points, cell with vacuum) to 38 s (36 atoms, 16 k-points, cell with vacuum) on 4 vCPUs (AMD EPYC), summing to 85 s.", "r²SCAN single point, 3 runs (cell with vacuum): from 26 s (54 atoms, 6 k-points) to 89 s (81 atoms, 12 k-points) on 16 vCPUs (AMD EPYC), summing to 2.6 min.", "r²SCAN single point with band energies, 2 runs (cell with vacuum): 27 s (36 atoms, 16 k-points, bands at 17 k-points) and 3.0 min (81 atoms, 12 k-points, bands at 18 k-points) on 16 vCPUs (AMD EPYC).", "r²SCAN single point with band energies (9 atoms, 75 k-points, bands at 1 k-point): 7 s on 4 vCPUs (AMD EPYC).", "HSE06 single point with band energies (9 atoms, 75 k-points, bands at 6 k-points): 19 s on 16 vCPUs (AMD EPYC).", "HSE06 single point, 2 runs (cell with vacuum): 41 s (27 atoms, 9 k-points) and 4.3 min (54 atoms, 6 k-points) on 16 vCPUs (AMD EPYC).", "Together these used 5.5 vCPU-hours.", "These runs were for 2 cuts of its faces together."]}}